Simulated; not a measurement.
{"formula": "Cd4Te3S", "space_group": "Pmn2_1", "property": "orbital make-up of the electronic states", "method": {"name": "r²SCAN+rVV10, with Löwdin's projections of the states", "program": "our DFT code", "known_error": "In our tests on 61 crystals, our DFT code and VASP agreed within 0.05 eV on a centre and 1 point on a share nine times in ten, but another choice of orbitals often changes a share by 10 to 60% of itself, and typically moves a centre by 0.1 eV, or by 0.3 for an early metal's d and 0.7 for a metal's p."}, "notes": ["Our DFT code projects the states on free atoms' orbitals, made orthogonal by Löwdin's method, and our own script averages over energy, so counts and shares are approximate.", "A shell's centre is the mean energy of the middle 80% of its filled states, over all its element's atoms, and its marks are the means around their 10% and 90% points. Its count includes its share of the bonds, so a formally empty shell has one too.", "In our tests against measurement (in arXiv:1505.05245 and arXiv:2007.11150), r²SCAN put the d states of Zn and Cd 1.6 to 3.2 eV too high.", "Energies are from the valence-band top, and states are counted down to −17 eV. A shell may have gaps between its marks, so its centre is a mean and needn't be a level. Weight in a distant band can pull a mark far out, and the centre too.", "The shares of the highest filled and the lowest empty state are means over any states that are degenerate with them. Those within 0.3 eV can differ, since a flatter band nearby can outweigh that state.", "These states are calculated without spin–orbit coupling, which would split Te 5p.", "The remaining notes are on the crystal's structure and ground state.", "The gap in r²SCAN+rVV10 is typically 20 to 30% too narrow, by our tests.", "With spin–orbit coupling a gap in r²SCAN+rVV10 is usually too narrow, so it needn't be nearer the real one than the gap without."], "caution": "Some of these results are doubtful; see the notes after them.", "structure": {"cell": {"a": 8.967, "b": 7.758, "c": 7.35}, "sites": [["Cd", "2a", 0, 0.1373, 0], ["Cd", "2a", 0, 0.8262, 0.4629], ["Cd", "4b", 0.2339, 0.6756, 0.0019], ["Te", "2a", 0, 0.1593, 0.6167], ["Te", "4b", 0.248, 0.3298, 0.1184], ["S", "2a", 0, 0.8284, 0.1166]], "relaxed_in": "r²SCAN+rVV10", "starting_structure": "a calculated one from the Alexandria database"}, "values": {"filled_shells": {"Cd 4d": {"electrons_per_atom": 10.0, "centre_eV": -8.21, "lower_mark_eV": -8.4, "upper_mark_eV": -7.8}, "Te 5s": {"electrons_per_atom": 1.9, "centre_eV": -10.67, "lower_mark_eV": -11.1, "upper_mark_eV": -7.2}, "Te 5p": {"electrons_per_atom": 5.1, "centre_eV": -1.86, "lower_mark_eV": -4.3, "upper_mark_eV": -0.6}, "S 3p": {"electrons_per_atom": 5.2, "centre_eV": -2.7, "lower_mark_eV": -5.1, "upper_mark_eV": -1.2}}, "shares_within_0.3_eV_of_the_valence_band_top_percent": {"Te 5p": 80, "S 3p": 13, "Cd 4d": 4, "the rest": 3}, "shares_within_0.3_eV_of_the_conduction_band_bottom_percent": {"Te 5s": 19, "Te 5p": 7, "S 3p": 2, "the rest": 72}, "shares_of_the_highest_filled_state_percent": {"Te 5p": 80, "S 3p": 14, "Cd 4d": 5, "the rest": 2}, "shares_of_the_lowest_empty_state_percent": {"Te 5s": 21, "the rest": 78}}, "ground_state": {"method": "r²SCAN+rVV10", "program": "our DFT code", "energy_above_hull_meV_per_atom": 14, "magnetic_order": "none"}, "notes_on_the_results": {"notes": ["At the conduction-band bottom the band is so light that few k-points lie near it, so the shares within 0.3 eV of it may be off by 10 points.", "The rest of the states lies in shells that aren't named, such as most elements' outer s, or in no orbital, as between the atoms. At the conduction-band bottom it is so large that the named shells are a poor description. Most metals' empty p shells aren't projected on, so their neighbours' counts and shares take in part of that weight.", "The remaining notes are on the crystal's structure and ground state.", "The ground state's band edges weren't searched for again with spin–orbit coupling, so its gap with that may be too wide."]}, "run_times": {"this_property": ["Our DFT code, r²SCAN+rVV10 single point with density of states (16 atoms, 48 k-points, 392-point k-mesh for the density of states): 89 s on 16 vCPUs (AMD EPYC)."]}}